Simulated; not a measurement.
{"formula": "Ba2Au3InSn4", "space_group": "P-4m2", "property": "Bader charges", "method": {"name": "r²SCAN, with Bader's analysis of the density", "program": "our DFT code", "known_error": "In our tests on over 100 crystals, our DFT code's and VASP's mean charges of an element differed by 0.01 e in the median, and by about 0.3 e at most, in perchlorates, where our DFT code's match a calculation with all the electrons."}, "notes": ["Sites are numbered by element in the order of the structure's list, and are given only where an element's atoms differ by 0.05 e or more.", "A Bader charge is not an oxidation state: in a salt it's usually smaller, and in an alloy it also counts how the atoms share the space.", "Our own script averages the atoms' charges, and gives any maximum of the density on a bond between two like atoms of a non-metal or metalloid to those atoms.", "Electrons between the atoms, as in an electride, count as an atom's unless the density has a maximum there.", "The values leave out spin–orbit coupling."], "values": {"mean_charges_e": {"Ba": 1.31, "Au": -1.03, "In": 0.09, "Sn": 0.1}, "charges_of_unlike_sites_e": {"Au1": -0.91, "Au2": -1.09, "Sn1": 0.27, "Sn2": 0.29, "Sn3": -0.08}, "mean_basin_volumes_Å3": {"Ba": 27.6, "Au": 28.8, "In": 24.9, "Sn": 26.0}}, "structure": {"cell": {"a": 4.816, "c": 11.661}, "sites": [["Ba", "2g", 0, 0.5, 0.2515], ["Au", "1a", 0, 0, 0], ["Au", "2g", 0, 0.5, 0.6272], ["In", "1b", 0.5, 0.5, 0], ["Sn", "1c", 0.5, 0.5, 0.5], ["Sn", "1d", 0, 0, 0.5], ["Sn", "2g", 0, 0.5, 0.8614]], "relaxed_in": "r²SCAN", "starting_structure": "a calculated one from the Alexandria database"}, "ground_state": {"method": "r²SCAN", "program": "our DFT code", "energy_above_hull_meV_per_atom": 3, "magnetic_order": "none"}, "run_times": {"this_property": ["Our DFT code, r²SCAN single point with Bader charges (10 atoms, 300 k-points): 49 s on 4 vCPUs (AMD EPYC)."]}}